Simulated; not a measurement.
{"formula": "GaZr2(PO4)3", "space_group": "R-3c", "property": "spin–orbit splittings at the band edges", "method": {"name": "r²SCAN with spin–orbit coupling", "program": "dft", "known_error": "In our tests on 11 semiconductors with no atom heavier than tellurium, r²SCAN's split-off energies were typically 5% under the measured ones (in Carrier and Wei, arXiv:cond-mat/0403409), while its gaps are usually too narrow, and its spin splittings have had only one test against measurement (Sakano et al., arXiv:1205.3005)."}, "notes": ["The bands, and so the gap, were made self-consistent with spin–orbit coupling, with no atom moved.", "The crystal has an inversion, which with time reversal keeps every level twofold, so no band's spins are split.", "Coordinates of k are in the reciprocal axes of the conventional cell.", "The remaining notes are on the crystal's structure and ground state.", "The gap in r²SCAN is typically 20 to 30% too narrow, by our tests."], "values": {"r²SCAN_gap_without_the_coupling_eV": 4.83, "r²SCAN_gap_with_the_coupling_eV": 4.83, "valence_top_at": "Γ", "conduction_bottom_at": "zone-boundary point k = (0, 0.5, 1)", "valence_spin_splitting_meV": 0, "valence_spin_splitting_coefficient_α_eV_Å": 0, "conduction_spin_splitting_meV": 0, "conduction_spin_splitting_coefficient_α_eV_Å": 0}, "structure": {"cell": {"a": 8.8, "c": 23.79}, "sites": [["Ga", "6b", 0, 0, 0], ["Zr", "12c", 0, 0, 0.1486], ["P", "18e", 0.2879, 0, 0.25], ["O", "36f", 0.0255, 0.1977, 0.906], ["O", "36f", 0.0357, 0.2077, 0.1981]], "relaxed_in": "r²SCAN", "starting_structure": "a calculated one from the Materials Project"}, "ground_state": {"method": "r²SCAN", "program": "dft", "energy_above_hull_meV_per_atom": 44, "magnetic_order": "none"}, "notes_on_the_results": {"notes": ["Without the coupling, neither edge is a threefold level that lies clear of the other bands, so no split-off energy is given."]}, "run_times": {"this_property": ["r²SCAN+SOC single point with band energies (36 atoms, 25 k-points, with a search for the band edges over many further k-points): 25 s on 16 vCPUs (Intel Xeon)."]}}